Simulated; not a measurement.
{"formula": "ZnFe2F6", "space_group": "P4_2/mnm", "property": "effective masses", "method": {"name": "r²SCAN+U without spin–orbit coupling or phonons, as the bare bands' conductivity masses, averaged over each edge's carriers at 300 K", "program": "The DFT code and BoltzTraP2 26.3.1"}, "notes": ["A carrier's mass is the harmonic mean over directions.", "The distance to the next band is the least at one k-point, among the states within 0.1 eV of the edge.", "The moments are held in their order, which a real crystal may have lost at 300 K. Another order, even of nearly the same energy, can halve or double a heavy mass.", "These masses can depend strongly on the U, and with the same U two codes differed by a quarter in one of our tests. Real carriers in such a crystal may hop as small polarons, which are left out.", "The remaining notes are on the crystal's structure and ground state.", "In our tests on five chlorides and bromides, the gap in r²SCAN with a U was up to 1.5 eV too narrow. We have tested no fluoride, whose gap may be several eV too narrow.", "r²SCAN+U can choose the wrong magnetic order, or give one to a crystal that really has none."], "caution": "Some of these results are doubtful; see the notes after them.", "structure": {"cell": {"a": 4.701, "c": 9.769}, "sites": [["Zn", "2a", 0, 0, 0], ["Fe", "4e", 0, 0, 0.3336], ["F", "4f", 0.2987, 0.2987, 0], ["F", "8j", 0.3022, 0.3022, 0.3373]], "relaxed_in": "r²SCAN+U (U = 2.5 eV on Fe)", "starting_structure": "a calculated one from the Alexandria database"}, "values": {"electron_mass_mₑ": 0.5, "electron_masses_by_direction_mₑ": {"in the ab plane": 0.52, "along c": 0.47}, "electron_density_of_states_mass_mₑ": 0.5, "effective_density_of_conduction_states_at_300_K_per_cm3": 8.9e+18, "conduction_bottom_at": "Γ", "distance_to_the_next_conduction_band_of_its_spin_eV": 0.99, "hole_mass_mₑ": 19, "hole_masses_by_direction_mₑ": {"in the ab plane": 36, "along c": 10}, "hole_density_of_states_mass_mₑ": 14, "effective_density_of_valence_states_at_300_K_per_cm3": 1.3e+21, "valence_top_at": "Γ", "distance_to_the_next_valence_band_of_its_spin_eV": 0.0}, "ground_state": {"method": "r²SCAN+U", "program": "dft", "energy_above_hull_meV_per_atom": 3, "magnetic_order": "antiferromagnetic"}, "notes_on_the_results": {"on_the_method": {"known_error": "We have no test on magnets or on bands as narrow as its holes', whose masses depend strongly on the functional and the U, and whose real carriers often hop as small polarons."}}, "run_times": {"this_property": ["r²SCAN+U single point with band energies, 5 runs (18 atoms, 192 k-points, spin-polarised): from 21 s (bands at 40 k-points) to 76 s (bands at 320 k-points) on 16 vCPUs, summing to 3.9 min.", "BoltzTraP2, band interpolation and Boltzmann transport (18 atoms, 6 bands, 152 irreducible k-points): 5 s on 4 vCPUs (Intel Xeon).", "Together these used 62 vCPU-minutes."]}}